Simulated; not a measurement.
{"formula": "Ba2PuO2(AsO4)2", "space_group": "C2/m", "property": "electric field gradients and quadrupole couplings", "method": {"name": "r²SCAN+U (U = 1 eV on Pu)", "program": "dft", "known_error": "In our tests on 74 crystals, none a known magnet or with a U, 83 quadrupole couplings lay typically 10% from the measured ones, but small ones can be far off, and in four salts with nearly degenerate d orbitals Fe's Mössbauer splittings were mostly 1.6 to 3 times too large."}, "notes": ["The gradients are for atoms at rest. Vzz is the tensor's principal value of largest size. A coupling is the size of eQVzz/h, for the isotope's tabulated quadrupole moment Q (Stone, IAEA, INDC(NDS)-0833, 2021). A site's number counts its element's sites in the structure's order.", "Spin–orbit coupling is left out, which can move the gradients at and beside Pu. In our tests it moved some heavy elements' by next to nothing, and Bi's in Bi₂Se₃ by over half.", "The gradients are those of the magnetic state, whose order, uneven filling of the orbitals or slight distortion can give a site a gradient or an asymmetry that the structure's symmetry forbids. Where it makes a site's atoms differ, the largest is given. An NQR line leaves out the hyperfine field of that order, which would split it.", "The remaining notes are on the crystal's structure and ground state.", "With spin–orbit coupling a gap in r²SCAN+U is usually too narrow, so it needn't be nearer the real one than the gap without.", "r²SCAN+U can choose the wrong magnetic order, or give one to a crystal that really has none."], "caution": "Some of these results are doubtful; see the notes after them.", "structure": {"cell": {"a": 12.703, "b": 5.703, "c": 7.114, "beta": 104.05}, "sites": [["Ba", "4i", 0.3363, 0, 0.2889], ["Pu", "2a", 0, 0, 0], ["As", "4i", 0.35, 0, 0.7759], ["O", "4i", 0.01, 0, 0.7597], ["O", "4i", 0.2295, 0, 0.6164], ["O", "4i", 0.4519, 0, 0.6664], ["O", "8j", 0.1411, 0.2656, 0.0696]], "relaxed_in": "r²SCAN+U (U = 1 eV on Pu)", "starting_structure": "a guess, made by putting other elements into another crystal's structure, and relaxing or resizing it with learned potentials"}, "values": {"sites": {"Ba": {"Vzz_1e21_V_per_m2": 9.16, "asymmetry": 0.44, "isotope": "137Ba", "quadrupole_coupling_size_MHz": 52.3, "highest_NQR_line_MHz": 27.0}, "Pu": {"Vzz_1e21_V_per_m2": null}, "As": {"Vzz_1e21_V_per_m2": -6.48, "asymmetry": 0.95, "Vzz_axis": "at 28° to its shortest bond (to O)", "isotope": "75As", "quadrupole_coupling_size_MHz": 48.7, "highest_NQR_line_MHz": 27.8}, "O1": {"Vzz_1e21_V_per_m2": 2.99, "asymmetry": 0.07, "isotope": "17O", "quadrupole_coupling_size_MHz": 1.85, "highest_NQR_line_MHz": 0.554}, "O2": {"Vzz_1e21_V_per_m2": 12.5, "asymmetry": 0.11, "isotope": "17O", "quadrupole_coupling_size_MHz": 7.72, "highest_NQR_line_MHz": 2.31}, "O3": {"Vzz_1e21_V_per_m2": 12.5, "asymmetry": 0.08, "isotope": "17O", "quadrupole_coupling_size_MHz": 7.74, "highest_NQR_line_MHz": 2.32}, "O4": {"Vzz_1e21_V_per_m2": 10.5, "asymmetry": 0.12, "isotope": "17O", "quadrupole_coupling_size_MHz": 6.48, "highest_NQR_line_MHz": 1.94}}}, "ground_state": {"method": "r²SCAN+U", "program": "dft", "energy_above_hull_meV_per_atom": 0, "magnetic_order": "ferromagnetic", "kind_of_order_is_decided_in_this_method": false}, "notes_on_the_results": {"notes": ["In 10²¹ V/m², Vzz comes out as +145 (asymmetry 0.26) at Pu. That isn't given as a value, since the f shell may be partly filled, and this calculation can't be relied on for which of its orbitals are filled.", "By Löwdin's projections, As's p orbital along the axis of Vzz holds 0.67 electrons, and the two across it 0.68 each on average. These counts move charge from anions to cations, so they compare only between sites with like neighbours, and to about 0.03 electron. In our tests an imbalance of under 0.2 electron followed the gradient poorly.", "Where the asymmetry is near 1, Vzz's sign and axis say little.", "The remaining notes are on the crystal's structure and ground state.", "The ground state's moments on plutonium are the spins alone, without the orbital moments that spin–orbit coupling brings. The real moments on plutonium, and their order, may be quite different, or they may vanish.", "The magnetic order is undecided, since the lowest states are too close to rank with confidence.", "The gap depends on the order: in r²SCAN+U and on the same k-points, another state, with opposed spins and no net moment, has a gap that is 0.11 eV wider.", "The electrons with a U may settle in several states, and this is the lowest that a search found in this cell."]}, "run_times": {"this_property": ["r²SCAN+U single point with electric field gradients (15 atoms, 240 k-points, spin-polarised): 34 s on 16 vCPUs (AMD EPYC).", "r²SCAN+U single point (15 atoms, 240 k-points, spin-polarised): 31 s on 16 vCPUs (AMD EPYC).", "Together these used 17 vCPU-minutes."]}}